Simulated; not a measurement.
{"formula": "Ca3ScSe4", "space_group": "P4/mmm", "property": "orbital make-up of the electronic states", "method": {"name": "r²SCAN, with Löwdin's projections of the states", "program": "our DFT code", "known_error": "In our tests on 61 crystals, our DFT code and VASP agreed within 0.05 eV on a centre and 1 point on a share nine times in ten, but another choice of orbitals often changes a share by 10 to 60% of itself, and typically moves a centre by 0.1 eV, or by 0.3 for an early metal's d and 0.7 for a metal's p."}, "notes": ["Our DFT code projects the states on free atoms' orbitals, made orthogonal by Löwdin's method, and our own script averages over energy, so counts and shares are approximate.", "A shell's centre is the mean energy of the middle 80% of its filled states, over all its element's atoms, and its marks are the means around their 10% and 90% points. Its count includes its share of the bonds, so a formally empty shell has one too.", "Energies are from the Fermi level, and states are counted down to −17 eV. A shell may have gaps between its marks, so its centre is a mean and needn't be a level. Weight in a distant band can pull a mark far out, and the centre too.", "Densities of states are of both spins, and are converged to about 5%, except beside narrow peaks and in dips. Those at the Fermi level are averaged over about 0.1 eV, so beside a steep edge they take in its tail.", "The rest of the states lies in shells that aren't named, such as most elements' outer s, or in no orbital, as between the atoms. Most metals' empty p shells aren't projected on, so their neighbours' counts and shares take in part of that weight.", "The empty d shell of Ca is projected on for the shares, and not for the counts.", "The d shells of Ca and Sc are wide enough to take in part of the neighbours' states, so their weight in the filled states and at the Fermi level can be too high.", "These states are calculated without spin–orbit coupling, which would split Se 4p."], "structure": {"cell": {"a": 4.102, "c": 11.623}, "sites": [["Ca", "1a", 0, 0, 0], ["Ca", "2h", 0.5, 0.5, 0.2542], ["Sc", "1b", 0, 0, 0.5], ["Se", "1c", 0.5, 0.5, 0], ["Se", "1d", 0.5, 0.5, 0.5], ["Se", "2g", 0, 0, 0.2602]], "relaxed_in": "r²SCAN", "starting_structure": "a calculated one from the Open Quantum Materials Database"}, "values": {"filled_shells": {"Sc 3d": {"electrons_per_atom": 1.8, "centre_eV": -2.93, "lower_mark_eV": null, "upper_mark_eV": -0.1}, "Se 4p": {"electrons_per_atom": 5.3, "centre_eV": -4.35, "lower_mark_eV": -5.6, "upper_mark_eV": -3.5}}, "states_at_the_fermi_level_per_eV_per_atom": 0.28, "mean_states_per_eV_per_atom_in_ranges_from_the_fermi_level": {"−1.5 to 0 eV": 0.083, "−0.3 to 0 eV": 0.24, "0 to 0.3 eV": 0.34, "0 to 1.5 eV": 0.69}, "shares_at_the_fermi_level_percent": {"Sc 3d": 69, "Ca 3d": 20, "Se 4p": 6, "the rest": 5}, "states_at_the_fermi_level_per_eV_per_atom_of_its_element": {"Ca 3d": 0.15, "Sc 3d": 1.53, "Se 4p": 0.033}}, "ground_state": {"method": "r²SCAN", "program": "our DFT code", "energy_above_hull_meV_per_atom": 56, "magnetic_order": "none"}, "notes_on_the_results": {"notes": ["Part of Sc 3d lies far down, among the s bands, which pull its lower mark down to −8.0 eV, so that isn't given as a value.", "Within 1.5 eV of the Fermi level the density of states, per eV and atom and averaged over about 0.1 eV, is highest (1.16) at +0.90 eV. Unaveraged, it is under 0.002, as in a gap or a very light band, from about −2.64 to −1.04 eV."]}, "run_times": {"this_property": ["Our DFT code, r²SCAN single point with density of states, 2 runs (8 atoms, 243 k-points, 1,536-point k-mesh for the density of states): 13 s each on 16 vCPUs (AMD EPYC).", "Of these, the runs added for the analysis of the shells (methods run: r²SCAN) used 3.5 vCPU-minutes.", "Of these, the runs added for the analysis of the Fermi level (methods run: r²SCAN) used 3.5 vCPU-minutes.", "A calculation may also rest on runs that weren't added for it."]}}